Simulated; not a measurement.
{"formula": "C17H19NO2", "space_group": "P-1", "property": "relaxed structure and formation energy", "method": {"name": "r²SCAN+rVV10", "program": "dft", "known_error": "On molecular and organic crystals with hydrogen in our tests, none with a Hubbard U, it put 14 formation energies 0.1 eV per atom below their measured enthalpies, and made volumes 5% too small, on average. Its competing phases and elements may have used any of our builds. Put on one zero, their energies agreed within 0.13 meV per atom in nine of ten, but about one magnetic run in fifty ended in another state."}, "notes": ["The hull is built from a list of measured and predicted phases of these elements, in the same method. Most of those were relaxed by a learned potential and then loosely by DFT, which in a few left the potential's cell as it was.", "The formation energy leaves out zero-point energy, which matters with so much hydrogen.", "The cohesive energy is relative to free atoms, and not to free molecules.", "An organic compound can lie far above the hull and still keep, since its bonds change only over high barriers.", "The groups are judged by their atoms' distances, and leave out bonds to metals.", "A label such as C1 counts that element's sites, in the structure's order.", "The formation energy is relative to graphite, H₂ molecules, O₂ molecules and N₂ molecules.", "Our list of phases has no other structure of this formula, so none was compared.", "In a crystal of molecules, the gap in r²SCAN+rVV10 was typically 35 to 45% narrower than by G₀W₀ in our tests."], "structure": {"cell": {"a": 7.27, "b": 7.028, "c": 14.446, "alpha": 86.16, "beta": 81.62, "gamma": 72.59}, "sites": [["C", "2i", 0.0021, 0.4665, 0.1762], ["C", "2i", 0.0392, 0.7906, 0.128], ["C", "2i", 0.1118, 0.1768, 0.9258], ["C", "2i", 0.0973, 0.6124, 0.1781], ["C", "2i", 0.1226, 0.2238, 0.5464], ["C", "2i", 0.1559, 0.4972, 0.8753], ["C", "2i", 0.1473, 0.9337, 0.3429], ["C", "2i", 0.2103, 0.3185, 0.9275], ["C", "2i", 0.1999, 0.7469, 0.3852], ["C", "2i", 0.23, 0.1948, 0.235], ["C", "2i", 0.2661, 0.6462, 0.8754], ["C", "2i", 0.2875, 0.0071, 0.2868], ["C", "2i", 0.3774, 0.2791, 0.9829], ["C", "2i", 0.3748, 0.6863, 0.604], ["C", "2i", 0.3967, 0.627, 0.371], ["C", "2i", 0.4644, 0.299, 0.683], ["C", "2i", 0.4813, 0.891, 0.2756], ["H", "2i", -0.0025, 0.0254, 0.3496], ["H", "2i", 0.1095, 0.9055, 0.132], ["H", "2i", 0.1393, 0.0879, 0.5091], ["H", "2i", 0.1564, 0.0382, 0.9657], ["H", "2i", 0.1802, 0.1847, 0.6132], ["H", "2i", 0.1979, 0.3179, 0.5037], ["H", "2i", 0.2125, 0.5874, 0.2215], ["H", "2i", 0.2605, 0.6942, 0.9464], ["H", "2i", 0.2072, 0.7774, 0.8324], ["H", "2i", 0.2732, 0.6252, 0.576], ["H", "2i", 0.3611, 0.4037, 0.0278], ["H", "2i", 0.3145, 0.39, 0.6946], ["H", "2i", 0.3282, 0.7136, 0.6786], ["H", "2i", 0.3493, 0.2473, 0.1976], ["H", "2i", 0.3895, 0.1449, 0.0269], ["H", "2i", 0.3802, 0.8246, 0.5667], ["H", "2i", 0.4201, 0.5791, 0.8493], ["H", "2i", 0.4094, 0.0546, 0.7681], ["H", "2i", 0.5153, 0.2593, 0.9366], ["O", "2i", 0.0768, 0.6612, 0.4389], ["O", "2i", 0.4316, 0.4437, 0.4116], ["N", "2i", 0.0514, 0.2878, 0.2282]], "relaxed_in": "r²SCAN+rVV10", "before_relaxation": {"source": "a measured one from the Crystallography Open Database", "space_group": "P-1", "cell": {"a": 7.014, "b": 7.449, "c": 15.62, "alpha": 81.99, "beta": 81.01, "gamma": 73.53}, "sites": [["C", "2i", 0.0093, 0.4615, 0.182], ["C", "2i", 0.0485, 0.7749, 0.1401], ["C", "2i", 0.0942, 0.1908, 0.9138], ["C", "2i", 0.1041, 0.5999, 0.189], ["C", "2i", 0.123, 0.2208, 0.5371], ["C", "2i", 0.1399, 0.4985, 0.8727], ["C", "2i", 0.1491, 0.9335, 0.3416], ["C", "2i", 0.1892, 0.3227, 0.9218], ["C", "2i", 0.2009, 0.7557, 0.3833], ["C", "2i", 0.2327, 0.1891, 0.2353], ["C", "2i", 0.2449, 0.6439, 0.8801], ["C", "2i", 0.2902, 0.0061, 0.2845], ["C", "2i", 0.3467, 0.2768, 0.9826], ["C", "2i", 0.3703, 0.6586, 0.604], ["C", "2i", 0.3986, 0.6426, 0.3673], ["C", "2i", 0.4617, 0.2866, 0.6878], ["C", "2i", 0.4847, 0.8941, 0.2712], ["H", "2i", 0.0179, 0.0073, 0.3513], ["H", "2i", 0.1101, 0.8679, 0.1446], ["H", "2i", 0.1206, 0.1112, 0.5118], ["H", "2i", 0.1283, 0.0742, 0.9461], ["H", "2i", 0.1912, 0.183, 0.588], ["H", "2i", 0.1919, 0.2958, 0.4954], ["H", "2i", 0.2028, 0.576, 0.2256], ["H", "2i", 0.2033, 0.6906, 0.9362], ["H", "2i", 0.2116, 0.7459, 0.8354], ["H", "2i", 0.2777, 0.6098, 0.5812], ["H", "2i", 0.3188, 0.375, 0.0202], ["H", "2i", 0.3304, 0.3603, 0.6975], ["H", "2i", 0.3306, 0.6691, 0.6651], ["H", "2i", 0.3335, 0.2393, 0.2045], ["H", "2i", 0.3458, 0.1597, 0.0171], ["H", "2i", 0.3704, 0.7804, 0.5743], ["H", "2i", 0.3871, 0.5886, 0.8734], ["H", "2i", 0.4193, 0.059, 0.7658], ["H", "2i", 0.4759, 0.2664, 0.9493], ["O", "2i", 0.0757, 0.6722, 0.4395], ["O", "2i", 0.4322, 0.4666, 0.4091], ["N", "2i", 0.0521, 0.2844, 0.2319]]}}, "values": {"formation_energy_eV_per_atom": -0.117, "energy_above_hull_meV_per_atom": 185, "cohesive_energy_eV_per_atom": 4.89, "band_gap_eV": 2.74, "gap_is_direct": false, "least_direct_gap_eV": 2.8, "density_g_per_cm3": 1.28, "volume_Å3_per_atom": 8.93, "magnetic_order": "none", "covalent_groups_of_non_metals_per_formula_unit": {"C17H19NO2": 1}, "dimensions_of_bonding": 0, "is_polar": false, "nearest_neighbours_Å": {"C–H": 1.08, "C–N": 1.28, "C–O": 1.35, "C–C": 1.38}, "neighbours": {"C1": "1 N at 1.40 Å and 2 C at 1.40 and 1.41 Å", "C2, C3, C4, C7, C16 and C17": "1 H at 1.08 to 1.09 Å and 2 C at 1.38 to 1.41 Å (C–C–C 120 to 121°)", "C5 and C14": "3 H at 1.09 Å and 1 O at 1.43 Å", "C6, C8 and C12": "3 C at 1.39 to 1.50 Å", "C9 and C15": "1 O at 1.35 Å and 2 C at 1.38 to 1.42 Å", "C10": "1 H at 1.10 Å, 1 N at 1.28 Å and 1 C at 1.45 Å (N–C–C 122°)", "C11 and C13": "3 H at 1.09 to 1.10 Å and 1 C at 1.50 Å", "H1, H2, H3, H4, H5, H6, H7, H8, H9, H10, H11, H12, H13, H14, H15, H16, H17, H18 and H19": "1 C at 1.08 to 1.10 Å", "O1 and O2": "2 C at 1.35 to 1.43 Å (117° apart)", "N": "2 C at 1.28 and 1.40 Å (120° apart)"}, "lowest_mixture_of_other_formulas": [{"formula": "CH4", "space_group": "I-43m", "share_of_atoms": 0.385, "formation_energy_eV_per_atom": -0.258, "structure_is_from": "the Materials Project"}, {"formula": "C", "share_of_atoms": 0.359}, {"formula": "NH3·H2O", "space_group": "Pbca", "share_of_atoms": 0.179, "formation_energy_eV_per_atom": -0.675}, {"formula": "H2O", "space_group": "R-3", "share_of_atoms": 0.077, "formation_energy_eV_per_atom": -1.067, "structure_is_from": "the Materials Project"}], "energy_above_that_mixture_meV_per_atom": 185}, "measured": ["Measured at an unlisted temperature: a = 7.014 Å, b = 7.449 Å, c = 15.620 Å, α = 81.99°, β = 81.01° and γ = 73.53° (Tahir et al., Acta Crystallographica E, 2011; COD 2231505). The relaxed volume is 9.4% smaller. In the measured cell, the relaxed fractional coordinates put every atom but H within 0.24 Å of its measured place, and every H within 0.47 Å. A measured place of H is often rough, above all where it was found with X-rays, which hardly see H and put it too near the atom that it is bonded to."], "notes_on_the_results": {"notes": ["DFT reaches this structure both by itself and after a learned potential has taken the relaxation's first steps. No distortion of lower symmetry was looked for, except any that an order of spins or orbitals brings, so the crystal may be unstable against one.", "Its volume ends 9% smaller and its cell's c ends 8% shorter than in the measured structure from which it began. The calculation leaves out thermal and zero-point expansion.", "The strongest bonds, judged by their lengths, form separate C₁₇H₁₉O₂N groups, and the shortest contact between those is H–H at 2.29 Å. Between atoms other than H it is O–O at 3.10 Å.", "No moments survive from a start with parallel spins.", "The band gap is indirect, from a point near k = (0.26, −0.38, 0.16) to a point near k = (0.17, 0.12, 0). The least direct gap lies at a point near k = (0.44, 0.21, −0.25). Here k is in the reciprocal axes of the conventional cell."]}, "run_times": {"relaxation_and_ground_state": ["The learned potential PET-MAD, first guess at the structure, which DFT may not use (78 atoms): 71 s on 4 vCPUs (AMD EPYC).", "r²SCAN+rVV10 single point, 2 runs (78 atoms, 18 k-points, spin-polarised): 31 to 32 s each on 16 vCPUs (Intel Xeon).", "r²SCAN+rVV10 relaxation, 5 runs (78 atoms): from 11 s (12 k-points, 2 steps) to 87 s (18 k-points, 14 steps) on 16 vCPUs (Intel Xeon), summing to 3.5 min.", "r²SCAN+rVV10 single point with band energies, 3 runs (78 atoms, 18 k-points): from 21 s (bands at 15 k-points) to 38 s (bands at 72 k-points) on 16 vCPUs (Intel Xeon), summing to 92 s.", "Together these used 1.7 vCPU-hours."]}}